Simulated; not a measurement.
{"formula": "Y2ZrAs3", "space_group": "I4/mmm", "property": "electric field gradients and quadrupole couplings", "method": {"name": "r²SCAN", "program": "dft", "known_error": "In our tests on 74 crystals, 83 quadrupole couplings of various elements lay typically 10% from the measured ones, and within 25% four times in five, though small ones can be far off."}, "notes": ["The gradients are for atoms at rest. Vzz is the tensor's principal value of largest size. A coupling is the size of eQVzz/h, for the isotope's tabulated quadrupole moment Q (Stone, IAEA, INDC(NDS)-0833, 2021). A site's number counts its element's sites in the structure's order."], "caution": "Some of these results are doubtful; see the notes after them.", "structure": {"cell": {"a": 4.026, "c": 17.024}, "sites": [["Y", "4e", 0, 0, 0.3333], ["Zr", "2a", 0, 0, 0], ["As", "2b", 0, 0, 0.5], ["As", "4e", 0, 0, 0.162]], "relaxed_in": "r²SCAN", "starting_structure": "a calculated one from the Alexandria database"}, "values": {"sites": {"Y": {"Vzz_1e21_V_per_m2": 1.83, "asymmetry": 0.0}, "Zr": {"Vzz_1e21_V_per_m2": -5.14, "asymmetry": 0.0, "isotope": "91Zr", "quadrupole_coupling_size_MHz": 21.9, "highest_NQR_line_MHz": 6.56}, "As1": {"Vzz_1e21_V_per_m2": -5.85, "asymmetry": 0.0, "Vzz_axis": "along c (towards a neighbouring Y)", "isotope": "75As", "quadrupole_coupling_size_MHz": 44.0, "highest_NQR_line_MHz": 22.0}, "As2": {"Vzz_1e21_V_per_m2": 2.24, "asymmetry": 0.0, "Vzz_axis": "along c (along its bonds to Y and Zr)", "isotope": "75As", "quadrupole_coupling_size_MHz": 16.9, "highest_NQR_line_MHz": 8.43}}}, "ground_state": {"method": "r²SCAN", "program": "dft", "energy_above_hull_meV_per_atom": 42, "magnetic_order": "none"}, "notes_on_the_results": {"notes": ["By Löwdin's projections, As1's p orbital along the axis of Vzz holds 1.36 electrons, and the two across it 1.32 each on average; As2's p orbital along the axis of Vzz holds 1.34 electrons, and the two across it 1.35 each on average. These counts move charge from anions to cations, so they compare only between sites with like neighbours, and to about 0.03 electron. In our tests an imbalance of under 0.2 electron followed the gradient poorly.", "At Y and Zr, a coarser mesh of k-points may change the gradient by up to a quarter, or by 0.04 × 10²¹ V/m² where it is small."]}, "run_times": {"this_property": ["r²SCAN single point with electric field gradients (6 atoms, 3,087 k-points): 11 s on 16 vCPUs (AMD EPYC).", "r²SCAN single point with electric field gradients (6 atoms, 1,600 k-points): 13 s on 4 vCPUs (AMD EPYC).", "r²SCAN single point (6 atoms, 576 k-points): 12 s on 4 vCPUs (AMD EPYC).", "Together these used 4.6 vCPU-minutes."]}}